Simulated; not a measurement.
{"formula": "Cs2U3O8(TeO3)2", "space_group": "P-1", "property": "relaxed structure and formation energy", "method": {"name": "r²SCAN", "program": "dft", "known_error": "On compounds of Pa to Cm in our tests, with or without rVV10, it missed over 50 measured formation enthalpies by 0.07 to 0.08 eV per atom and 147 volumes by 2.2% on average."}, "notes": ["The values with spin–orbit coupling rest on a further run, with no atom moved. All the others leave it out. With Pa to Cm we haven't tested the coupling's effect on the formation energy against measurement, and it can differ much between functionals and between programs.", "The hull is built from a list of measured and predicted phases of these elements, in the same method. Most of those were relaxed by a learned potential and then loosely by DFT, which in a few left the potential's cell as it was.", "In our tests the cohesive energies of Th to Cm missed by up to 1 eV per atom.", "A label such as U1 counts that element's sites, in the structure's order.", "The formation energy is relative to bcc Cs, α-U, trigonal Te and O₂ molecules.", "Our list of phases has no other structure of this formula, so none was compared.", "Uranium has no stable isotope, so this crystal is radioactive.", "Where empty 5f levels set the gap, that in r²SCAN can be far narrower than a hybrid functional's, and we haven't tested it against measurement.", "With spin–orbit coupling a gap in r²SCAN is usually too narrow, so it needn't be nearer the real one than the gap without."], "values": {"formation_energy_eV_per_atom": -2.565, "energy_above_hull_meV_per_atom": 0, "cohesive_energy_eV_per_atom": 5.52, "band_gap_eV": 2.28, "gap_is_direct": true, "least_direct_gap_eV": 2.28, "density_g_per_cm3": 5.84, "volume_Å3_per_atom": 19.74, "magnetic_order": "none", "formation_energy_with_spin_orbit_eV_per_atom": -2.579, "band_gap_with_spin_orbit_eV": 1.9, "least_direct_gap_with_spin_orbit_eV": 1.94, "dimensions_of_bonding": 3, "is_polar": false, "nearest_neighbours_Å": {"U–O": 1.81, "Te–O": 1.86, "Cs–O": 3.04}, "neighbours": {"Cs": "6 O at 3.04 to 3.31 Å [1 more O at 3.46 Å]", "U1": "6 O (2 at 1.82, 2 at 2.22 and 2 at 2.35 Å, the nearest two 180° apart)", "U2": "7 O (2 at 1.81 to 1.83 and 5 at 2.27 to 2.49 Å, the nearest two 174° apart) [distorted UO₇ pentagonal bipyramid]", "Te": "3 O (1 at 1.86, 1 at 1.87 and 1 at 1.88 Å) [TeO₃ trigonal pyramid]", "O1": "1 Te at 1.88 Å and 2 U at 2.35 and 2.49 Å", "O2 and O7": "1 U at 1.82 to 1.83 Å and 2 Cs at 3.06 to 3.31 Å", "O3": "1 Te at 1.87 Å, 1 U at 2.41 Å and 1 Cs at 3.07 Å", "O4": "3 U (1 at 2.22, 1 at 2.27 and 1 at 2.34 Å)", "O5": "1 Te at 1.86 Å and 1 U at 2.30 Å", "O6": "1 U at 1.81 Å and 1 Cs at 3.04 Å"}, "shortest_distances_of_other_pairs_Å": {"U–U": 3.78}, "lowest_mixture_of_other_formulas": [{"formula": "CsUTeO6", "space_group": "Imma", "share_of_atoms": 0.357, "formation_energy_eV_per_atom": -2.305, "structure_is_from": "Alexandria"}, {"formula": "CsU2O6", "space_group": "R-3", "share_of_atoms": 0.357, "formation_energy_eV_per_atom": -3.25, "structure_is_from": "the Materials Project"}, {"formula": "UTeO5", "space_group": "Pbcm", "share_of_atoms": 0.167, "formation_energy_eV_per_atom": -2.354, "structure_is_from": "the Materials Project"}, {"formula": "Cs2Te4O9", "space_group": "I-42d", "share_of_atoms": 0.119, "formation_energy_eV_per_atom": -1.327, "structure_is_from": "the Materials Project"}], "energy_above_that_mixture_meV_per_atom": -31}, "measured": ["Measured at an unlisted temperature: a = 7.001 Å, b = 7.520 Å, c = 8.433 Å, α = 109.30°, β = 100.57° and γ = 99.50° (Woodward et al., Journal of Solid State Chemistry 177, 3971, 2004; COD 1536657). The relaxed volume is 3.8% larger. In the measured cell, the relaxed fractional coordinates put every atom within 0.07 Å of its measured place.", "Measured: volume 19.02 Å³/atom (diffraction)."], "structure": {"cell": {"a": 7.017, "b": 7.662, "c": 8.616, "alpha": 110.48, "beta": 100.01, "gamma": 99.36}, "sites": [["Cs", "2i", 0.2964, 0.63, 0.1797], ["U", "1a", 0, 0, 0], ["U", "2i", 0.3983, 0.8213, 0.7713], ["Te", "2i", 0.1507, 0.3222, 0.4692], ["O", "2i", 0.033, 0.7722, 0.7461], ["O", "2i", 0.0388, 0.1898, 0.9199], ["O", "2i", 0.2013, 0.581, 0.4991], ["O", "2i", 0.3192, 0.9921, 0.0258], ["O", "2i", 0.3582, 0.2573, 0.3701], ["O", "2i", 0.3742, 0.0046, 0.6876], ["O", "2i", 0.3999, 0.6186, 0.8364]], "relaxed_in": "r²SCAN", "before_relaxation": {"source": "a measured one from the Crystallography Open Database", "space_group": "P-1", "cell": {"a": 7.001, "b": 7.52, "c": 8.433, "alpha": 109.3, "beta": 100.57, "gamma": 99.5}, "sites": [["Cs", "2i", 0.2944, 0.6308, 0.18], ["U", "1a", 0, 0, 0], ["U", "2i", 0.3976, 0.8226, 0.771], ["Te", "2i", 0.1536, 0.318, 0.4702], ["O", "2i", 0.034, 0.7725, 0.7437], ["O", "2i", 0.0437, 0.1933, 0.919], ["O", "2i", 0.207, 0.5787, 0.4991], ["O", "2i", 0.3183, 0.9869, 0.0267], ["O", "2i", 0.3554, 0.2482, 0.3692], ["O", "2i", 0.3686, 0.0066, 0.6822], ["O", "2i", 0.4053, 0.619, 0.8404]]}}, "notes_on_the_results": {"notes": ["DFT reaches this structure both by itself and after a learned potential has taken the relaxation's first steps. No distortion of lower symmetry was looked for, except any that an order of spins or orbitals brings, so the crystal may be unstable against one.", "Through its 6 O, U1 shares edges with 2 U, and corners with 2 U (U–O–U 132°) and 2 Te. Through its 7 O, U2 shares edges with 2 U, and corners with 1 U and 3 Te. Through its 3 O, Te shares corners with 4 U. That count leaves out Cs.", "The relaxed crystal is itself among the listed phases, one from the Materials Project, and the Materials Project or the COD lists a sample in its space group.", "No moments survive from a start with parallel spins.", "The band gap is direct, at Γ. The conduction bands are as low at the zone-boundary point k = (0, 0.5, −0.5), to within 0.01 eV. Here k is in the reciprocal axes of the conventional cell."]}, "run_times": {"relaxation_and_ground_state": ["The learned potential PET-OMat, first guess at the structure, which DFT may not use (21 atoms): 15 s on 4 vCPUs (AMD EPYC).", "r²SCAN single point, 3 runs (21 atoms): from 29 s (36 k-points, spin-polarised) to 45 s (112 k-points) on 16 vCPUs (AMD EPYC), summing to 1.8 min.", "r²SCAN single point (21 atoms, 18 k-points): 39 s on 4 vCPUs (AMD EPYC).", "r²SCAN relaxation, 2 runs (21 atoms): 48 s (18 k-points, 8 steps) and 2.7 min (36 k-points, 14 steps) on 16 vCPUs (AMD EPYC).", "r²SCAN single point with band energies, 2 runs (21 atoms, 36 k-points): 24 s (bands at 29 k-points) and 31 s (bands at 104 k-points) on 16 vCPUs (AMD EPYC).", "r²SCAN+SOC single point with band energies, 2 runs (21 atoms, 18 k-points): 1.7 min (bands at 13 k-points) and 30 min (with a search for the band edges over many further k-points) on 16 vCPUs (AMD EPYC).", "Together these used 10 vCPU-hours."]}}